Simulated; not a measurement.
{"formula": "BaNi(PO4)2", "space_group": "P-3", "property": "relaxed structure and formation energy", "method": {"name": "r²SCAN+U (U = 2.4 eV on Ni)", "program": "dft", "known_error": "On oxides and halides with a U in our tests, it missed measured formation enthalpies by 0.03 eV per atom and volumes by 1% on average. Its competing phases and elements may have used any of our builds. Put on one zero, their energies agreed within 0.13 meV per atom in nine of ten, but about one magnetic run in fifty ended in another state."}, "notes": ["The hull is built from a list of measured and predicted phases of these elements, in the same method. Most of those were relaxed by a learned potential and then loosely by DFT, which in a few left the potential's cell as it was.", "The energies of the metals with a U, and of O₂, F₂ and Cl₂, each have a shift that is fitted to measured formation enthalpies.", "A label such as O1 counts that element's sites, in the structure's order.", "The formation energy is relative to bcc Ba, Ni's fitted energy, black P (measured enthalpies usually start from red P or else from white P, which lies higher) and O₂'s fitted energy.", "Our list of phases has no other structure of this formula, so none was compared.", "In a compound of low-spin Fe, Co or Ni without moments, the gap in r²SCAN+U can be too wide as well as too narrow."], "caution": "Some of these results are doubtful; see the notes after them.", "values": {"formation_energy_eV_per_atom": -2.285, "energy_above_hull_meV_per_atom": 119, "band_gap_eV": 1.66, "gap_is_direct": false, "least_direct_gap_eV": 1.69, "density_g_per_cm3": 4.35, "volume_Å3_per_atom": 12.28, "magnetic_order": "none", "kind_of_order_is_decided_in_this_method": false, "dimensions_of_bonding": 3, "is_polar": false, "nearest_neighbours_Å": {"P–O": 1.52, "Ni–O": 1.86, "Ba–O": 2.83}, "neighbours": {"Ba": "12 O (6 at 2.83 and 6 at 3.06 Å)", "Ni": "6 O at 1.86 Å [NiO₆ octahedron]", "P": "4 O (1 at 1.52 and 3 at 1.55 Å)", "O1": "1 P at 1.52 Å and 3 Ba at 2.83 Å", "O2": "1 P at 1.55 Å, 1 Ni at 1.86 Å (P–O–Ni 134°) and 1 Ba at 3.06 Å"}, "shortest_distances_of_other_pairs_Å": {"Ba–Ni": 3.81}, "lowest_mixture_of_other_formulas": [{"formula": "BaNiP2O7", "space_group": "P-1", "share_of_atoms": 0.917, "formation_energy_eV_per_atom": -2.622, "structure_is_from": "the Materials Project"}, {"formula": "O2", "share_of_atoms": 0.083}], "energy_above_that_mixture_meV_per_atom": 119}, "structure": {"cell": {"a": 4.729, "c": 7.613}, "sites": [["Ba", "1a", 0, 0, 0], ["Ni", "1b", 0, 0, 0.5], ["P", "2d", "1/3", "2/3", 0.2959], ["O", "2d", "1/3", "2/3", 0.0956], ["O", "6g", 0.0427, 0.3326, 0.3522]], "relaxed_in": "r²SCAN+U (U = 2.4 eV on Ni)", "before_relaxation": {"source": "a calculated one from the Alexandria database", "space_group": "P-3", "cell": {"a": 5.012, "c": 7.572}, "sites": [["Ba", "1a", 0, 0, 0], ["Ni", "1b", 0, 0, 0.5], ["P", "2d", "1/3", "2/3", 0.2815], ["O", "2d", "1/3", "2/3", 0.0767], ["O", "6g", 0.0769, 0.344, 0.3413]]}}, "notes_on_the_results": {"notes": ["DFT reaches this structure both by itself and after a learned potential has taken the relaxation's first steps. No distortion of lower symmetry was looked for, except any that an order of spins or orbitals brings, so the crystal may be unstable against one.", "Through its 12 O, Ba shares faces with 2 Ni, and edges with 6 Ba and 6 P. Through its 6 O, Ni shares faces with 2 Ba, and corners with 6 P. Through its 4 O, P shares edges with 3 Ba, and corners with 3 Ni.", "A rougher run with a net moment of 2 μB held in the primitive cell lay 105 meV per atom lower, so a state with moments probably lies lower. In the run that had moments, the largest on an atom was 1.75 μB.", "This is the lowest state found from 12 collinear starts. With the two compared states relaxed and with the full k-points, this state lies 782 meV per Ni below parallel spins.", "Occupations of the d shells' natural orbitals, out of 1 for each spin, with U = 2.4 eV on Ni: Ni, 1.00 × 3, 0.51 × 2 in both spins.", "The band gap is indirect, from a point near k = (0.48, −0.26, 0.02) to a point near k = (0.3, −0.06, 0.18). The least direct gap lies at a point near k = (0.27, −0.12, 0.19). Here k is in the reciprocal axes of the conventional cell."]}, "run_times": {"relaxation_and_ground_state": ["The learned potential PET-OMat, first guess at the structure, which DFT may not use (12 atoms): 10 s on 4 vCPUs (AMD EPYC).", "r²SCAN+U single point, 14 runs (12 atoms): from 11 s (48 k-points, spin-polarised) to 33 s (75 k-points, spin-polarised) on 4 vCPUs (AMD EPYC), summing to 4.2 min.", "r²SCAN+U single point, 9 runs (spin-polarised, light settings): from 11 s to 27 s (both of those: 24 atoms, 96 k-points) on 16 vCPUs (AMD EPYC), summing to 2.7 min.", "r²SCAN+U search for the lowest filling of the orbitals, 2 runs (12 atoms, 18 k-points, spin-polarised, light settings): 33 s to 1.9 min each on 4 vCPUs (AMD EPYC).", "r²SCAN+U relaxation, 8 runs (12 atoms): from 14 s (81 k-points, spin-polarised, 6 steps) to 3.0 min (224 k-points, spin-polarised, 28 steps) on 16 vCPUs (AMD EPYC), summing to 6.7 min.", "r²SCAN+U relaxation (12 atoms, 75 k-points, 2 steps): 9 s on 4 vCPUs (AMD EPYC).", "r²SCAN+U single point with band energies, 3 runs (12 atoms, 288 k-points): from 8 s (bands at 60 k-points) to 11 s (bands at 90 k-points) on 16 vCPUs (AMD EPYC), summing to 29 s.", "Together these used 3.1 vCPU-hours."]}}